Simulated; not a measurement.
{"formula": "Sc8Fe2Rh", "space_group": "C2/m", "property": "altermagnetism and spin splitting", "method": {"name": "r²SCAN", "program": "dft", "known_error": "Its classing of a given order agreed with a second analysis for all 137 antiferromagnets in our tests, so it is as sure as the calculated order and structure."}, "notes": ["The remaining notes are on the crystal's structure and ground state.", "r²SCAN puts the magnetic metals Cr, Fe and Co too low in energy beside many of their compounds, so one that has been made can seem unstable, most of all where that element is among its competing phases.", "r²SCAN can give a metal moments that are too large, or that the real one lacks, and can choose the wrong order."], "structure": {"cell": {"a": 7.854, "b": 11.695, "c": 5.188, "beta": 108.54}, "sites": [["Sc", "4g", 0, 0.2167, 0], ["Sc", "4i", 0.3627, 0, 0.1867], ["Sc", "8j", 0.2022, 0.131, 0.5995], ["Fe", "4h", 0, 0.3134, 0.5], ["Rh", "2a", 0, 0, 0]], "relaxed_in": "r²SCAN", "starting_structure": "a calculated one from the Alexandria database"}, "values": {"is_altermagnet": false, "largest_spin_moment_within_a_sphere_μB": 1.9}, "ground_state": {"method": "r²SCAN", "program": "dft", "energy_above_hull_meV_per_atom": 154, "magnetic_order": "antiferromagnetic"}, "notes_on_the_results": {"notes": ["In the calculated order, spins are parallel out to 4.36 Å, and opposed in all of the Fe–Fe pairs at 5.19 Å and in all at 5.62 Å. The real crystal's pattern can be another.", "It isn't an altermagnet, since a translation takes one spin's atoms to the other's, which makes the two spins' bands the same at every k-point. None of the orders that were searched is one."]}}